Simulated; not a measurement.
{"formula": "Pd2Cu2Al3", "space_group": "R-3m", "property": "relaxed structure and formation energy", "method": {"name": "r²SCAN", "program": "dft", "known_error": "On alloys and other crystals with few anions or none in our tests, it missed measured formation enthalpies by 0.05 eV per atom and volumes by 1.5% on average. Its competing phases and elements may have used any of our builds. Put on one zero, their energies agreed within 0.13 meV per atom in nine of ten, but about one magnetic run in fifty ended in another state."}, "notes": ["A learned potential took the relaxation's first steps, and DFT finished it. No distortion of lower symmetry was looked for, except any that an order of spins or orbitals brings, so the crystal may be unstable against one.", "The hull is built from a list of measured and predicted phases of these elements, in the same method. Most of those were relaxed by a learned potential and then loosely by DFT, which in a few left the potential's cell as it was.", "In our tests the cohesive energies of 22 transition metals missed by 0.4 eV per atom on average, and a compound carries its elements' errors in proportion.", "The states at the Fermi level are averaged over about 0.1 eV.", "A label such as Al1 counts that element's sites, in the structure's order.", "The formation energy is relative to fcc Pd (ferromagnetic in r²SCAN, unlike the real metal; the moments lower that metal by about 10 meV per Pd atom), fcc Cu and fcc Al.", "Our list of phases has no other structure of this formula, so none was compared."], "values": {"formation_energy_eV_per_atom": -0.57, "energy_above_hull_meV_per_atom": 60, "cohesive_energy_eV_per_atom": 4.39, "band_gap_eV": 0.0, "states_at_fermi_level_per_eV_per_atom": 0.24, "unenhanced_sommerfeld_coefficient_mJ_per_K2_per_mol_of_atoms": 0.58, "density_g_per_cm3": 7.36, "volume_Å3_per_atom": 13.56, "magnetic_order": "none", "dimensions_of_bonding": 3, "is_polar": false, "nearest_neighbours_Å": {"Pd–Al": 2.57, "Cu–Al": 2.59}, "neighbours": {"Pd": "7 Al (3 at 2.57, 3 at 2.59 and 1 at 2.66 Å), 4 Cu (1 at 2.65 and 3 at 2.99 Å) and 3 Pd at 3.02 Å", "Cu": "7 Al (3 at 2.59, 1 at 2.65 and 3 at 3.02 Å), 3 Cu at 2.59 Å and 4 Pd (1 at 2.65 and 3 at 2.99 Å)", "Al1": "6 Pd at 2.59 Å, 2 Cu at 2.65 Å and 6 Al at 2.99 Å", "Al2": "4 Pd (3 at 2.57 and 1 at 2.66 Å), 6 Cu (3 at 2.59 and 3 at 3.02 Å) and 4 Al (1 at 2.70 and 3 at 2.99 Å)"}, "lowest_mixture_of_other_formulas": [{"formula": "PdAl", "space_group": "P2_13", "share_of_atoms": 0.508, "formation_energy_eV_per_atom": -0.926, "structure_is_from": "the Materials Project"}, {"formula": "Cu9Al4", "space_group": "P-43m", "share_of_atoms": 0.413, "formation_energy_eV_per_atom": -0.23, "structure_is_from": "the Materials Project"}, {"formula": "Pd2Al3", "space_group": "P-3m1", "share_of_atoms": 0.079, "formation_energy_eV_per_atom": -0.804, "structure_is_from": "the Materials Project"}], "energy_above_that_mixture_meV_per_atom": 60}, "structure": {"cell": {"a": 4.203, "c": 18.612}, "sites": [["Pd", "6c", 0, 0, 0.2849], ["Cu", "6c", 0, 0, 0.1424], ["Al", "3a", 0, 0, 0], ["Al", "6c", 0, 0, 0.4276]], "relaxed_in": "r²SCAN", "before_relaxation": {"source": "a calculated one from the Alexandria database", "space_group": "R-3m", "cell": {"a": 4.244, "c": 18.82}, "sites": [["Pd", "6c", 0, 0, 0.2848], ["Cu", "6c", 0, 0, 0.1417], ["Al", "3a", 0, 0, 0], ["Al", "6c", 0, 0, 0.4274]]}}, "notes_on_the_results": {"notes": ["No lower state came from starting with parallel spins."]}, "run_times": {"relaxation_and_ground_state": ["The learned potential PET-MAD, first guess at the structure, which DFT may not use (7 atoms): 17 s on 4 vCPUs (AMD EPYC).", "r²SCAN single point, 5 runs (7 atoms): from 6 s (392 k-points, light settings) to 13 s (1,323 k-points) on 4 vCPUs (AMD EPYC), summing to 46 s.", "r²SCAN relaxation (7 atoms, 392 k-points, 5 steps): 10 s on 4 vCPUs (AMD EPYC).", "r²SCAN relaxation (7 atoms, 1,323 k-points, 4 steps): 8 s on 16 vCPUs (Intel Xeon).", "r²SCAN single point with band energies (7 atoms, 500 k-points, bands at 264 k-points): 14 s on 4 vCPUs (AMD EPYC).", "Together these used 7.9 vCPU-minutes."]}}